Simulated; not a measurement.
{"property": "capture of carriers at a defect's level", "host": "α-Al₂O₃", "formula": "Al2O3", "space_group": "R-3c", "defect": "C on a site of Al next to Zr on a site of Al", "symbol": "C_Al–Zr_Al", "level": "(0/-1)", "method": "Every value is calculated by DFT, and not measured, in our plane-wave PAW DFT code. Each is under its method's name: the screened hybrid HSE06; DD-r²SCAN, which is r²SCAN with a share of 1/ε∞ = 0.322 of unscreened exact exchange; the middle-range hybrid HISS; or plain r²SCAN, whose gap is too narrow. The cell has 190 sites, on r²SCAN's lattice, with one mean-value k-point and smooth cutoffs centred on 510 eV (HSE06 and HISS) and 540 eV (DD-r²SCAN and r²SCAN). Each charge's start came from a search of many sites, shapes and spins in r²SCAN and HSE06, on an earlier build. HSE06 relaxed those starts. To find two states that a downhill path joins, one charge's structure is then given the other charge and relaxed. Each method relaxed both states at those spins, and followed each along the line through the minima, with closed shells kept unpolarised. Lower electronic states were searched for at both minima's structures, and not at the other points. The points take a looser SCF tolerance than the default, which moved a test's energy by under 0.2 meV. Where the carrier leaves its orbital on the defect, the difference of the two curves is extended as a straight line. Levels have Kumagai and Oba's correction (Phys. Rev. B 89, 195205), and count from that method's own band edges. The ions beyond the cell are added, as a second vibration that a point charge displaces, to the relaxation energies, Huang–Rhys factors, light, barriers and cross-sections. Cross-sections follow Alkauskas, Yan and Van de Walle (Phys. Rev. B 90, 075202), on each method's anharmonic curves. All take HSE06's electron–phonon coupling with the bands within 26 meV of the edge, uncorrected for the cell's charge, and a point charge's Sommerfeld factor at HSE06's harmonic mean mass. That analysis is by our own code. There is no spin–orbit coupling, dispersion term, vibrational entropy or narrowing of the gap by vibrations.", "lab_check": {"result": "This kind missed most of the marks that were set before it was compared with measurements. Only its levels passed. The figures are HSE06's, mostly for Si, Ge and GaN, and no gate oxide or silicon nitride was checked.", "levels": "Passed in HSE06 and DD-r²SCAN, and missed in the other two. 55 of 57 were found, and missed by 0.13 eV on average (10% of the gap), and by up to 0.67. DD-r²SCAN's missed by 0.13, HISS's by 0.18 and r²SCAN's by 0.28. Differences within a host missed by 0.14 eV, which is 90% of their mean size, though those over 0.2 eV had the right sign in 93% of pairs. The only three in oxides (Ga₂O₃ and ZnO) were all about 0.4 eV too shallow (34 to 71% of their depth). HSE06's gaps of GaN and AlN are 8% too narrow, and the other hybrids' 5 to 16% too wide. Oxides' gaps may be further off.", "relaxation_energies": "Missed. 20 were too large by 0.17 eV on average (53% of the measured mean), as an offset and not a factor, and the other hybrids' were larger still. In GaN about 0.07 eV of that comes from how the measured ones are defined. Changes within a host were good to 28%, and those over 0.1 eV had the right sign in 96% of pairs. Ten phonon energies were 37% too low, largely as they leave out the ions beyond the cell.", "light": "Missed. All 16 energies were too low, by 0.45 eV on average (17%; DD-r²SCAN's missed by 12% and HISS's by 11%) and by up to 1.3 in ZnO, though changes over 0.2 eV within a host all had the right sign. Ten widths in GaN were within 11% on average, but their order was unreliable.", "cross_sections": "Missed badly. 30 of 44 got a value. The 16 that release under three times their relaxation energy were off by a median factor of 10, and by up to 10⁵. The other 14 were off by a median factor of about 6,000, and by up to 10¹⁰ or more, nearly all too low, as were all 7 at attractive centres.", "barriers": "Missed. The cross-sections' own had a value for only 11, which missed by 0.02 eV on average, or as much as their size. Of the 16 classical barriers on the curves, 8 were under 0.1 eV, and the rest were 0.12 to 2.3 eV. So a high barrier or a small cross-section here doesn't show that the real capture is slow."}, "known_error": "A random sample, of 69 levels of 25 defects, was repeated in HSE06 in a cell about twice as large, at one k-point. In gaps over 2 eV the levels moved by 0.3% of the gap on average, the relaxation energies by 1.5% of their mean and the barriers by 5% of theirs. In narrower gaps those were 1.3%, 7% and 27%, the last mostly in a few cases. Cross-sections typically moved under twofold, but at worst by over 10⁵ (in Ge). By the later, fuller set of those repeats, about one in nine distances between the minima, and one in seven Huang–Rhys factors, moved by 10% or more. Searching 26 crossings in all coordinates changed their barriers by about 20% of their mean, and lowered 5 by over 0.1 eV. In a small cell, VASP's HSE06 repeated 172 sums of the two relaxation energies to 0.3% of their mean in the wider gaps, and to 0.5% in the narrower. In one more it ended in another electronic state, and was 55% higher. A barrier that rests on an extended curve is rough. Searching 61 defects again, with three times the random moves, found a lower state at 7 of their 183 stable charges (4%).", "definitions": "Q is the mass-weighted distance along the straight line from the higher charge's minimum (x = 0) to the lower's (x = 1). A charge's relaxation energy is its energy at the other's structure above its own minimum. Its phonon energy is from the cell's curvature along Q about that minimum, and its Huang–Rhys factor counts the phonons in its relaxation. A barrier on the curves is the least classical energy at which the two states meet, with the carrier at its band's edge. Tunnelling or a crossing off the line can make a real activation energy far lower, and a repulsive centre's field adds to it. Marcus's is (released − λ)²/4λ, for the mean relaxation energy λ, where the two are within twofold. A capture is inverted if it releases more than the final charge's relaxation energy. Light's energies are vertical ones, between the level and that band's edge. They're given where they lie in the gap and both charges keep the carrier on the defect, and don't show that it glows. A width is at half height, for a Gaussian. It takes one vibration along the line for all those in the cell, and so is narrower than they would give wherever soft and stiff ones both take part. A cross-section is for direct capture by many phonons alone, into one final structure, and is the coefficient over √(3kT/m), with the density-of-states mass. It leaves out capture through excited or hydrogen-like states, other vibrations, Auger capture and light, so a real one can be far larger. The carrier is taken to be in its band, though many oxides trap holes by themselves. A host's atom between the sites, with an empty site beside it, has sometimes just swung aside by about 1 Å, with its bonds whole. A small v is a vacancy.", "notes_with_values_in_HSE06_unless_they_name_another_method": ["Some of these results are doubtful; see the notes after them."], "band_gap_eV": {"HSE06": 8.11, "DD-r²SCAN": 10.15, "HISS": 9.45, "r²SCAN": 7.15}, "level_above_valence_band_eV": {"HSE06": 5.53, "DD-r²SCAN": 6.38, "HISS": 6.11, "r²SCAN": 4.58}, "distance_between_the_minima_u½Å": {"HSE06": 4.31, "DD-r²SCAN": 4.39, "HISS": 4.38, "r²SCAN": 4.16}, "longest_move_of_an_atom_Å": {"HSE06": 0.61, "DD-r²SCAN": 0.63, "HISS": 0.63, "r²SCAN": 0.58}, "part_of_each_relaxation_energy_from_ions_beyond_the_cell_eV": 0.39, "states": [{"charge": 0, "net_spin_μB": 0, "structure_in_HSE06": "One C lies 0.51 Å from a 6-fold site of Al, with 2 O at 1.33 to 1.37 Å and 1 Zr at 2.47 Å. One Zr lies 0.61 Å from a 6-fold site of Al, with 7 O at 1.89 to 2.65 Å and 1 C at 2.47 Å. Those two atoms are 2.47 Å apart.", "relaxation_energy_eV": {"HSE06": 2.58, "DD-r²SCAN": 2.73, "HISS": 2.85, "r²SCAN": 2.26}, "phonon_energy_meV": {"HSE06": 112, "DD-r²SCAN": 118, "HISS": 120, "r²SCAN": 104}, "Huang_Rhys_factor": {"HSE06": 23.0, "DD-r²SCAN": 23.0, "HISS": 24.0, "r²SCAN": 22.0}}, {"charge": -1, "net_spin_μB": 1, "structure_in_HSE06": "One C lies 0.74 Å from a 6-fold site of Al, with 1 O at 1.27 Å and 1 Zr at 2.24 Å. One Zr lies 0.44 Å from a 6-fold site of Al, with 7 O at 1.91 to 2.82 Å and 1 C at 2.24 Å. Those two atoms are 2.24 Å apart.", "relaxation_energy_eV": {"HSE06": 2.06, "DD-r²SCAN": 2.24, "HISS": 2.18, "r²SCAN": 2.06}, "phonon_energy_meV": {"HSE06": 50, "DD-r²SCAN": 53, "HISS": 53, "r²SCAN": 50}, "Huang_Rhys_factor": {"HSE06": 37.0, "DD-r²SCAN": 39.0, "HISS": 38.0, "r²SCAN": 37.0}}], "electron_capture": {"reaction": "C_Al–Zr_Al(0) + e⁻ → C_Al–Zr_Al(-1)", "centre": "neutral", "energy_released_eV": {"HSE06": 2.58, "DD-r²SCAN": 3.77, "HISS": 3.33, "r²SCAN": 2.57}, "barrier_rests_on_an_extended_curve_in": "HSE06, DD-r²SCAN, HISS and r²SCAN", "barrier_on_the_curves_eV": {"HSE06": "0.0 to 0.3, by where the extension begins", "DD-r²SCAN": "1.1 to 1.8, by where the extension begins", "HISS": "0.6 to 1.1, by where the extension begins", "r²SCAN": "0.0 to 0.2, by where the extension begins"}, "Marcus's_barrier_eV": {"HSE06": 0.01, "DD-r²SCAN": 0.16, "HISS": 0.07, "r²SCAN": 0.02}, "emitted_light_eV": {"HSE06": 0.52, "DD-r²SCAN": 1.53, "HISS": 1.15, "r²SCAN": 0.5}, "absorbed_light_that_frees_the_carrier_eV": {"HSE06": 5.16, "DD-r²SCAN": 6.5, "HISS": 6.19, "r²SCAN": 4.83}, "no_cross_section": "The curves give none."}, "hole_capture": {"reaction": "C_Al–Zr_Al(-1) + h⁺ → C_Al–Zr_Al(0)", "centre": "attractive", "energy_released_eV": {"HSE06": 5.53, "DD-r²SCAN": 6.38, "HISS": 6.11, "r²SCAN": 4.58}, "barrier_on_the_curves_eV": {"HSE06": "over 2.5", "DD-r²SCAN": "not found, as the level stops moving", "HISS": "not found, as the level stops moving", "r²SCAN": "over 2.5"}, "Marcus's_barrier_eV": {"HSE06": 1.12, "DD-r²SCAN": 1.52, "HISS": 1.29, "r²SCAN": 0.68}, "emitted_light_eV": {"HSE06": 2.96, "DD-r²SCAN": 3.65, "HISS": 3.26, "r²SCAN": 2.32}, "its_width_at_0_K_eV": {"HSE06": 0.56, "DD-r²SCAN": 0.55, "HISS": 0.55, "r²SCAN": 0.56}, "absorbed_light_that_frees_the_carrier_eV": {"HSE06": 7.59, "DD-r²SCAN": 8.62, "HISS": 8.29, "r²SCAN": 6.65}, "doubts_on_the_cross_section": "An attractive centre often captures much faster through its hydrogen-like states.", "direct_multiphonon_cross_section_at_300_K_cm²": {"HSE06": "under 1e-24", "r²SCAN": "under 1e-24"}, "in_HSE06": {"coupling_eV_per_u½Å": 0.032, "coupling_taken_at": "C_Al–Zr_Al(-1)", "Sommerfeld_factor_at_300_K": 15.0}}, "agreement_between_methods": {"the_level_lies": {"in the gap's upper half": "HSE06, DD-r²SCAN, HISS and r²SCAN"}, "the_electron's_capture_is": {"inverted": "HSE06, DD-r²SCAN, HISS and r²SCAN"}, "the_hole's_capture_is": {"inverted": "HSE06, DD-r²SCAN, HISS and r²SCAN"}, "range_of_λ_among_the_hybrids_as_percent_of_its_mean": 8}, "atoms_in_HSE06": {"orbital_that_takes_the_carrier": "By Löwdin's projections at x = 0.5 and one k-point, which can make like atoms differ, it has 59% on C1 (mostly p), 9% on Zr1 (mostly d), 7% on O2 (mostly p), 7% on O1 (mostly p) and 5% on O4 (mostly p), and 0% on the half of the atoms that is furthest from the defect.", "bonds_and_near_distances_that_change_most_Å_from_0_to_-1": ["O1–C1 1.327 → 2.492", "O1–Al3 2.432 → 1.838", "Al2–O1 2.213 → 1.826", "C1–Zr1 2.471 → 2.239", "Al1–O1 1.966 → 1.760", "O10–Zr1 2.654 → 2.822"], "columns": "atom | place at x = 0, in Å from the defect's middle | move to x = 1, in Å | moments at x = 0 and 1, in μB | Bader charges likewise", "nearest_atoms": ["C1 | 0.17 -1.15 0.43 | 0.36 0.44 -0.12 | 0.00 0.57 | 1.21 0.67", "Zr1 | -0.17 1.15 -0.43 | 0.08 0.16 -0.01 | 0.00 0.11 | 2.67 2.63", "O1 | -0.62 -2.15 0.79 | -0.49 -0.33 0.13 | 0.00 0.04 | -1.46 -1.68", "O2 | 1.44 -1.19 0.94 | 0.16 0.18 0.00 | 0.00 0.12 | -1.50 -1.53", "O3 | 0.87 0.21 -1.69 | -0.04 0.07 -0.08 | 0.00 0.01 | -1.54 -1.53", "O4 | -0.97 0.57 1.26 | 0.01 0.03 -0.05 | 0.00 0.01 | -1.53 -1.52", "O5 | -1.86 1.85 -1.34 | -0.01 0.00 0.00 | 0.00 0.01 | -1.62 -1.63", "O6 | 1.41 1.69 0.89 | 0.05 0.08 0.04 | 0.00 0.01 | -1.63 -1.63", "O7 | 0.76 -2.35 -1.47 | 0.00 0.00 -0.02 | 0.00 0.03 | -1.67 -1.68", "O8 | 0.88 3.09 -1.34 | 0.01 0.02 0.01 | 0.00 0.00 | -1.67 -1.66", "O9 | -0.84 3.02 0.93 | 0.00 0.03 0.00 | 0.00 0.00 | -1.68 -1.68", "O10 | -1.56 -0.88 -1.42 | 0.02 -0.03 0.00 | 0.00 0.01 | -1.68 -1.69", "Al1 | -0.01 -3.77 1.73 | -0.10 0.04 -0.07 | 0.00 0.00 | 2.58 2.59", "Al2 | -2.38 -2.23 -0.54 | 0.10 -0.02 0.08 | 0.00 0.00 | 2.58 2.59", "Al3 | -2.54 -2.35 2.26 | 0.08 -0.06 -0.10 | 0.00 0.00 | 2.58 2.59"]}, "curves_in_HSE06": {"columns": "x | Q in u½Å | the cell's energy in eV above its own minimum, of C_Al–Zr_Al(0) | of C_Al–Zr_Al(-1). Brackets mark a point that the curve leaves out, as one charge's electrons are changing their state there or before it, and a dash one that wasn't obtained.", "points": ["-0.24 | -1.05 | 2.672 | –", "-0.19 | -0.84 | 1.442 | (4.080)", "-0.14 | -0.59 | 0.605 | (3.098)", "-0.12 | -0.53 | 0.462 | (2.870)", "0.00 | 0.00 | 0.000 | (1.665)", "0.17 | 0.72 | 0.339 | (1.242)", "0.33 | 1.44 | 0.844 | 1.183", "0.50 | 2.15 | 1.244 | 0.997", "0.67 | 2.87 | 1.549 | 0.537", "0.83 | 3.59 | 1.834 | 0.146", "1.00 | 4.31 | 2.181 | 0.000", "1.17 | 5.02 | 2.680 | 0.164", "1.31 | 5.66 | 3.334 | 0.622", "1.46 | 6.29 | 4.265 | 1.426", "1.61 | 6.92 | 5.543 | 2.632"]}, "host_crystal": {"primitive_cell_Å": ["-4.7596 0.0000 0.0000", "2.3798 -4.1219 0.0000", "-2.3798 1.3740 4.3321"], "supercell_matrix": [[-2, -3, -1], [0, 2, -1], [3, 0, -1]], "nearest_image_Å": 12.7, "means_over_directions_in_r²SCAN": {"optical_permittivity": 3.1, "static_permittivity": 10.1, "mean_longitudinal_optical_phonon_meV": 108}, "masses_of_one_band_and_valley_in_HSE06": {"electron": {"density_of_states": 0.38, "harmonic_mean": 0.38}, "hole": {"density_of_states": 2.1, "harmonic_mean": 0.9}}}, "notes_on_the_results": {"notes_with_values_in_HSE06_unless_they_name_another_method": ["This C_Al–Zr_Al(0) lies 0.64 eV above the lowest that was found at that charge, and so is metastable. The level between the two charges' lowest states is at 6.18 eV from the valence band's edge.", "C_Al–Zr_Al(-1) is never the lowest charge (a negative U), by at least 0.39 eV: 0 and -2 are equal at 5.79 eV from the valence band's edge.", "In HSE06 and r²SCAN the bound on the hole's barrier holds only on this straight line. Two parabolas with the mean relaxation energy would cross at under half that height, so a bent path may be far lower.", "In HSE06, DD-r²SCAN, HISS and r²SCAN the carrier changes its orbital on the defect between the minima. The curves keep to one orbital, so barriers beyond that change are less sure.", "In HSE06, DD-r²SCAN and HISS an atom moves by over 0.6 Å, so one straight vibration describes the change only roughly.", "In DD-r²SCAN and HISS the level stops moving along the line before it reaches the valence band. An excited state, which an extended curve may follow, or other motions could still take it there, so this doesn't show that holes are captured slowly."]}, "run_times": ["HSE06 relaxation and search for lower electronic states in our DFT code, 4 runs (190 atoms): 20 to 54 s each on one H100.", "HSE06 in our DFT code: both charges' relaxations, the points of both curves, and the searches for lower electronic states (190 atoms): 166 s on one H100.", "HSE06 relaxation of the perfect supercell, and band edges in the primitive cell, in our DFT code (190 atoms): 22 s on one H200.", "HSE06 electron–phonon couplings with the band edges in our DFT code (190 atoms): 113 s on one H100.", "DD-r²SCAN in our DFT code: both charges' relaxations, the points of both curves, and the searches for lower electronic states (190 atoms): 238 s on one H100.", "DD-r²SCAN relaxation of the perfect supercell, and band edges in the primitive cell, in our DFT code (190 atoms): 14 s on one H200.", "HISS in our DFT code: both charges' relaxations, the points of both curves, and the searches for lower electronic states (190 atoms): 247 s on one H100.", "HISS relaxation of the perfect supercell, and band edges in the primitive cell, in our DFT code (190 atoms): 28 s on one H200.", "r²SCAN in our DFT code: both charges' relaxations, the points of both curves, and the searches for lower electronic states (190 atoms): 622 s on 32 vCPUs (Intel Xeon 6975P-C).", "r²SCAN relaxation of the perfect supercell, and band edges in the primitive cell, in our DFT code (190 atoms): 12 s on 32 vCPUs (AMD EPYC)."]}